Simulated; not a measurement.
{"formula": "Mo5Ge3", "space_group": "P6_3/mcm", "property": "relaxed structure and ground state", "method": {"name": "PBE+D3", "program": "dft", "in_general": "The crystal is relaxed with density functional theory in a plane-wave PAW code, using PBE+D3, with spin. That is PBE, a GGA functional, with the D3(BJ) correction for dispersion forces. DFT starts from a learned potential's guess (PET-MAD or PET-OMat) where that lies near the starting structure, and from the starting structure too where the guess goes far. A few collinear magnetic orders are tried wherever a moment survives, and the relaxation keeps the starting symmetry unless such an order lowers it. All this is at 0 K, for perfectly ordered crystals, without zero-point energy, spin–orbit coupling or a Hubbard U."}, "values": {"volume_Å3_per_atom": 15.0, "density_g_per_cm3": 9.66, "formation_energy_eV_per_atom": -0.069, "band_gap_eV": 0.0, "magnetic_order": "none"}, "structure": {"cell": {"a": 7.38, "c": 5.087}, "sites": [["Mo", "4d", "1/3", "2/3", 0], ["Mo", "6g", 0.2314, 0, 0.25], ["Ge", "6g", 0.6053, 0, 0.25]], "relaxed_in": "PBE+D3", "starting_structure": "a calculated one from the Materials Project", "before_relaxation": {"space_group": "P6_3/mcm", "cell": {"a": 7.478, "c": 5.129}, "sites": [["Mo", "4d", "1/3", "2/3", 0], ["Mo", "6g", 0.2328, 0, 0.25], ["Ge", "6g", 0.6074, 0, 0.25]]}}, "notes_on_the_results": {"notes": ["Relaxed Mo₅Ge₃: space group P6_3/mcm, 16 atoms in the primitive cell, 15.00 Å³ per atom, 9.66 g/cm³", "Neighbours: Mo1 has 8 Mo (2 at 2.54 and 6 at 3.18 Å) and 6 Ge at 2.60 Å. Mo2 has 5 Ge (2 at 2.54, 1 at 2.76 and 2 at 2.81 Å) and 10 Mo (2 at 2.96, 4 at 3.06 and 4 at 3.18 Å). Ge has 9 Mo at 2.54 to 2.81 Å and 2 Ge at 2.98 Å.", "Formation energy: −0.069 eV per atom, from bcc Mo (space group Im-3m) and Ge (space group Fd-3m).", "Magnetism: no moments. No lower state came from starting with parallel or opposed spins.", "Band gap (PBE+D3): none, so it is a metal. The density of states at the Fermi level, averaged over about 0.1 eV, is 0.92 per eV per atom."]}, "run_times": {"this_calculation": ["The learned potential PET-MAD, first guess at the structure, which DFT may not use (16 atoms): 16 s on 4 vCPUs (Intel Xeon).", "PBE+D3 single point, 14 runs (16 atoms): from 7 s (175 k-points, light settings) to 37 s (175 k-points, spin-polarised, light settings) on 4 vCPUs, summing to 4.1 min.", "PBE+D3 single point, 5 runs (spin-polarised, light settings): from 12 s (16 atoms, 175 k-points) to 23 s (32 atoms, 126 k-points) on 16 vCPUs, summing to 90 s.", "PBE+D3 relaxation (16 atoms, 200 k-points, 5 steps): 14 s on 4 vCPUs (AMD EPYC).", "PBE+D3 single point with band energies (16 atoms, 216 k-points, bands at 104 k-points): 8 s on 16 vCPUs (AMD EPYC).", "s-dftd3, D3 dispersion energies at several volumes (16 atoms): 1 s on 4 vCPUs (AMD EPYC).", "Together these used 44 vCPU-minutes."]}}